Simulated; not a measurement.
{"formula": "Sc2VAl3", "space_group": "R-3m", "property": "optical response and colour of a metal", "method": {"name": "r²SCAN", "program": "dft", "known_error": "In our tests on 21 metals, its reflectance near 633 nm missed the measured one by 4 percentage points in the median, but by 19 to 28 in copper, TiN and AuAl₂, and in an earlier test by 38 in VN."}, "notes": ["The spectrum is that of independent particles, without local fields or spin–orbit coupling. The free electrons' damping isn't calculated, but taken as 0.1 eV. The transitions between bands are smeared by 0.1 eV, and their lifetimes, which would smooth peaks and dips, are left out.", "A reflectance is a flat surface's at normal incidence, and the colour is that of its mirror reflection in daylight. They and ε are means over polarisations. The film is free-standing and has that mean ε, and the sunlight is AM1.5G. The sphere is far smaller than the wavelength, and a value for a range is a mean over photon energy. The dip is the lowest clear local minimum from 390 to 750 nm, and its place is only rough.", "These are the figures of the magnetic order that is given, and can change much with that order. The plasma energy and colour can be far off if the moments are false.", "The lowest plasmon is taken as the first energy at which ε₁ rises through zero with an ε₂ under 2, or under 5 if that zero is sharp. The strongest peak of energy loss can lie far higher. Over 8 eV ε₁ often grazes zero, so the plasmon can be many eV wide, and another zero could have counted. Its energy hasn't been tested against measurement.", "The remaining notes are on the crystal's structure and ground state.", "r²SCAN can give a metal moments that are too large, or that the real one lacks, and can choose the wrong order."], "structure": {"cell": {"a": 5.385, "c": 13.026}, "sites": [["Sc", "6c", 0, 0, 0.3725], ["V", "3a", 0, 0, 0], ["Al", "9d", 0.5, 0, 0.5]], "relaxed_in": "r²SCAN", "starting_structure": "a calculated one from the Alexandria database"}, "values": {"unscreened_plasma_energy_of_free_electrons_eV": 2.63, "least_unscreened_plasma_energy_over_polarisations_eV": 1.22, "polarisation_of_plasmon_and_onset": "across c", "lowest_plasmon_eV": 15.49, "interband_onset_eV": null, "reflectance_percent": {"450 nm": 52, "550 nm": 56, "633 nm": 54, "650 nm": 53}, "permittivity_at_633_nm": {"ε1": 4.6, "ε2": 23}, "dip_in_reflectance": {"wavelength_nm": 660, "reflectance_percent": 52}, "interband_ε2": {"0.5 eV": 33, "0.75 eV": 26, "1 eV": 32, "1.25 eV": 32, "1.5 eV": 27, "2 eV": 23, "3 eV": 13, "5 eV": 9.4}, "colour_CIELAB": {"L*": 79, "a*": -3, "b*": 2, "C*": 3}, "sunlight_absorbed_by_an_opaque_piece_percent": 44, "daylight_through_a_10_nm_film_percent": 20, "width_of_hyperbolic_range_eV": 0.0, "absorption_of_a_small_sphere_in_water_um2_per_um3": {"400 to 700 nm": 15, "700 to 1350 nm": 4.6}, "mean_interband_ε2_from_800_to_2500_nm": 30}, "ground_state": {"method": "r²SCAN", "program": "dft", "energy_above_hull_meV_per_atom": 0, "magnetic_order": "antiferromagnetic"}, "notes_on_the_results": {"notes": ["The free electrons' plasma energy is 2.63 eV (3.1 across c and 1.2 along c). The plasmon is given for light polarised across c, where the crystal conducts best. That polarisation's ε₁ first rises through zero at 0.65 eV, but with an ε₂ of 34 that is too damped to count as a plasmon. The lowest zero that is sharp, or has little loss, is the plasmon at 15.49 eV.", "Up to 8 eV, the mean ε₂ of the transitions between bands has local peaks of 31 at 1.0 eV and 11 at 5.6 eV. For light polarised across c, the ε₂ of the transitions between bands is already over 1 at 0.3 eV, the lowest energy that is looked at, so no onset is given. A clear window, in which it stays under 1 just above the plasmon, is looked for only where the plasmon lies under 5 eV.", "At 633 nm, by axis, ε is 7.7 + 23i across c and −1.5 + 23i along c. Depending on the polarisation, it reflects 52% across c and 57% along c, a contrast of 6 points by the unrounded values.", "Between 0.5 and 5 eV, a small sphere of it in water absorbs with its most prominent peak at 3.88 eV, where its cross-section for each volume is 45 μm² per μm³ and ε is −0.29 + 7.6i. The sphere's plasmon needs ε₁ near −3.5 and a small ε₂.", "From 5.02 eV to 5.48 eV, ε₁ is negative for one polarisation and positive for another, and that is the widest of several such stretches. But to count as hyperbolic it has to be larger in size than ε₂ in both, and no such range is 0.05 eV wide. Within that stretch it comes nearest at 5.26 eV, where ε is 0.52 + 9.4i across c and −0.61 + 11i along c."]}, "run_times": {"this_property": ["r²SCAN single point with independent-particle optics (12 atoms, 500 k-points, 94 empty bands, spin-polarised): 13 min on 16 vCPUs (AMD EPYC)."]}}